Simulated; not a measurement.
{"formula": "MgB4", "space_group": "Pnma", "property": "Seebeck coefficient against doping and temperature", "of": {"carriers": "electrons"}, "method": {"name": "Boltzmann equation at a constant relaxation time, on r²SCAN's bands with spin–orbit coupling", "program": "The DFT code and BoltzTraP2 26.3.1", "known_error": "In our tests on 18 doped crystals with gaps under 1 eV in r²SCAN, it missed 76 measured coefficients by 24 μV/K in the median, and nine in ten by under 100."}, "notes": ["BoltzTraP2 interpolated the bands from 490 k-points that symmetry leaves distinct, and misses further points near the edges by about 2 meV.", "The undoped values hang on the gap, and the coefficient above all on the assumption that electrons and holes have the same relaxation time. At 300 K they hold only for a perfect crystal, since a real one's defects can outnumber so few carriers.", "Each mass is that of one parabolic band with as many electrons and the same conductivity or Seebeck coefficient. Those are of the electrons alone, and count the undoped crystal's own among them.", "The values without an axis are for grains of all orientations side by side.", "While one sign of carrier conducts, the coefficient depends on how the relaxation time changes with energy, and not on its length. The second set of values has scattering in proportion to the density of states, which in doped crystals missed measurements by more, nearly always falling short, and sometimes had the wrong sign.", "The highest power factor is sought among the dopings of 10¹⁷ to 10²¹ per cm³ that give the coefficient the carriers' own sign, and leave the Fermi level within 0.5 eV of the gap.", "Doping only moves the Fermi level in the static crystal's bands, which is crude at 10²¹ per cm³. Phonon drag and polarons are left out, and whether the crystal can be so doped or so heated isn't calculated."], "caution": "Some of these results are doubtful; see the notes after them.", "structure": {"cell": {"a": 5.483, "b": 4.38, "c": 7.398}, "sites": [["Mg", "4c", 0.043, 0.25, 0.1386], ["B", "4c", 0.0521, 0.25, 0.6478], ["B", "4c", 0.2214, 0.25, 0.8477], ["B", "8d", 0.1328, 0.0581, 0.4372]], "relaxed_in": "r²SCAN", "starting_structure": "a measured one from the Crystallography Open Database"}, "values": {"net_doping_per_cm3": [1e+18, 1e+19, 1e+20, 1e+21], "seebeck_coefficient_microvolt_per_K": {"300 K": [-563, -366, -179, -47], "600 K": [-229, -439, -256, -87], "900 K": [1, -237, -295, -117]}, "seebeck_coefficient_with_scattering_by_density_of_states_microvolt_per_K": {"300 K": [-509, -314, -139, -33], "600 K": [312, -307, -216, -68], "900 K": [260, 195, -221, -94]}, "seebeck_coefficient_by_axis_microvolt_per_K": {"a": {"300 K": [-545, -348, -162, -63], "600 K": [341, -337, -253, -109], "900 K": [291, 212, -268, -144]}, "b": {"300 K": [-568, -371, -184, -49], "600 K": [-492, -452, -261, -89], "900 K": [-264, -394, -302, -119]}, "c": {"300 K": [-557, -360, -173, -38], "600 K": [-344, -434, -246, -74], "900 K": [-86, -294, -283, -103]}}, "conductivity_over_relaxation_time_1e18_per_ohm_m_s": {"300 K": [0.058, 0.58, 5.6, 48], "600 K": [0.11, 0.54, 5.3, 47], "900 K": [0.77, 0.86, 5.0, 45]}, "conductivity_over_relaxation_time_by_axis_1e18_per_ohm_m_s": {"a": {"300 K": [0.013, 0.12, 1.1, 8.6], "600 K": [0.093, 0.11, 1.0, 9.3], "900 K": [0.94, 0.57, 1.0, 9.7]}, "b": {"300 K": [0.11, 1.1, 11, 99], "600 K": [0.16, 1.0, 10, 96], "900 K": [0.87, 1.4, 10, 93]}, "c": {"300 K": [0.053, 0.53, 5.0, 38], "600 K": [0.084, 0.46, 4.5, 36], "900 K": [0.49, 0.63, 4.0, 33]}}, "undoped_seebeck_coefficient_microvolt_per_K": {"300 K": 170, "600 K": 64, "900 K": 31}, "undoped_seebeck_coefficient_with_scattering_by_density_of_states_microvolt_per_K": {"300 K": 701, "600 K": 372, "900 K": 260}, "undoped_seebeck_coefficient_by_axis_microvolt_per_K": {"a": {"300 K": 738, "600 K": 407, "900 K": 293}, "b": {"300 K": -541, "600 K": -317, "900 K": -236}, "c": {"300 K": -120, "600 K": -76, "900 K": -54}}, "undoped_conductivity_over_relaxation_time_1e18_per_ohm_m_s": {"300 K": 0.0006, "600 K": 0.11, "900 K": 0.78}, "undoped_conductivity_over_relaxation_time_by_axis_1e18_per_ohm_m_s": {"a": {"300 K": 0.00087, "600 K": 0.15, "900 K": 1.0}, "b": {"300 K": 0.00054, "600 K": 0.11, "900 K": 0.84}, "c": {"300 K": 0.00038, "600 K": 0.07, "900 K": 0.49}}, "undoped_carriers_of_each_sign_per_cm3": {"300 K": 3700000000000000.0, "600 K": 7.4e+17, "900 K": 5.6e+18}, "fermi_level_above_the_conduction_band_bottom_eV": {"300 K": [-0.1, -0.04, 0.03, 0.2], "600 K": [-0.25, -0.14, -0.02, 0.19], "900 K": [-0.3, -0.25, -0.08, 0.17]}, "conductivity_mass_in_electron_masses": {"300 K": [0.49, 0.49, 0.5, 0.58], "600 K": [0.53, 0.53, 0.53, 0.6], "900 K": [0.56, 0.56, 0.57, 0.62]}, "seebeck_mass_in_electron_masses": {"300 K": [1.7, 1.7, 1.7, 1.6], "600 K": [1.7, 1.7, 1.7, 1.5], "900 K": [1.6, 1.6, 1.6, 1.5]}, "highest_power_factor_over_relaxation_time_1e10_W_per_m_K2_s": {"300 K": 19, "600 K": 44, "900 K": 68}, "doping_at_that_power_factor_per_cm3": {"300 K": 2e+20, "600 K": 4e+20, "900 K": 5e+20}, "seebeck_coefficient_at_that_power_factor_microvolt_per_K": {"300 K": -143, "600 K": -154, "900 K": -163}, "gap_of_these_bands_eV": 0.44}, "ground_state": {"method": "r²SCAN", "program": "dft", "energy_above_hull_meV_per_atom": 0, "magnetic_order": "none"}, "notes_on_the_results": {"notes": ["The undoped crystal's own electrons and holes change the coefficient by 10 μV/K or more up to 10¹⁹ per cm³ at 600 K and up to 10¹⁹ at 900 K, and the second set's often at heavier doping and lower temperature too. Those values, of which some even have their sign reversed, hang on the gap, and on giving electrons and holes the same relaxation time. r²SCAN usually makes a gap too narrow. HSE06 gives these bands a gap of 0.67 eV.", "The bands have a gap of 0.44 eV, against a gap of 0.45 eV without spin–orbit coupling.", "Within 0.3 eV of their bottom, the conduction bands have minima at a point near k = (0.32, 0, 0.46) (2 valleys, shared by 2 bands). Here k is in the reciprocal axes of the conventional cell. Valleys with a barrier of under 15 meV between them count as one.", "The remaining notes are on the crystal's structure and ground state.", "In r²SCAN, a gap as narrow as this crystal's is often half the real one, or less."]}, "run_times": {"this_property": ["r²SCAN+SOC single point with band energies, 4 runs (20 atoms, 96 k-points): from 34 s (bands at 101 k-points) to 97 s (bands at 52 k-points) on 16 vCPUs, summing to 4.6 min.", "BoltzTraP2, band interpolation and Boltzmann transport (20 atoms, 6 bands, 490 irreducible k-points): 15 s on 4 vCPUs (Intel Xeon).", "BoltzTraP2, band interpolation and search for valleys (20 atoms, 6 bands, 490 irreducible k-points): 13 s on 4 vCPUs (Intel Xeon).", "Together these used 75 vCPU-minutes."]}}